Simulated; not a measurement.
{"step": "MoOF4* → MoF4* + O*", "covered_by": "C2H5*, 4 in the cell, or 3.6 a nm²", "face": "Mo(110)", "about": "Part of a network of reactions for the thermal atomic layer deposition of Mo on itself. The slab was cut from the crystal at rev-vdW-DF2's lattice (a = 3.149 Å), and is 6.7 Å thick, with its lowest 50% of atoms held. In rev-vdW-DF2's tests of this slab with Cl, CO and an adatom, a finer k-mesh than the energies' moved an energy of adsorption by up to 0.03 eV (1.5%), a wider cell (where the site was the same) by 0.02 eV (0.8%), and more held layers by 0.02 eV (0.9%), where the percentages are of those energies' mean size. ", "method": "Plane-wave PAW DFT in our DFT code. rev-vdW-DF2 made the structures and vibrations, from starts that learned potentials proposed, and r²SCAN+rVV10, optB88-vdW and RPBE are single points on those structures. optB88-vdW is close kin to rev-vdW-DF2, so their agreement shows little. RPBE has no dispersion, so it binds large fragments too weakly, to the slab and to each other. A star marks what is adsorbed. Energies are electronic, with no zero-point energy unless they say so. PET-MAD ran with D3 dispersion. The slab is Mo64, with its lowest 32 atoms held, in a cell of 1.12 nm² by 22.5 Å, with a dipole correction. Its k-mesh is 2×2 shifted for structures and 3×3 for energies, which are extrapolated from a Gaussian smearing of 0.2 eV. Each energy had a search for lower electronic states. rev-vdW-DF2's also tested for a magnet, and the other methods have spin only where it found one. In a bond or a structure the slab's atoms are marked (s) and the layer's (l), and z is from the slab's highest atom under the layer alone. Atoms count as bonded within 1.22 times the sum of their covalent radii plus 0.1 Å, and hollows of different stacking aren't told apart. Wavenumbers are with the slab held still, so by the reduced mass the stretch of a bond to one of its atoms is too low, by up to about half where that atom is much the lighter. The layer is held still too, so the stretch of a heavy atom's bond to one of its light atoms can be several times too low. The layer's copies are spectators, and whatever the equation names is added to them. Every structure has that same count, which stay whole on the slab but are arranged anew, and its energy is taken against the layer alone, as its own search arranged it, which needn't be the lowest way. What is added can squeeze the spectators into the rest of a small cell, which can cost more than on a wide face at this coverage. Only a metal atom that is added, bare or in a complex, may bond to spectators, and not if one of its ligands is their like. Any other bond to one counts as another species, and so as another step. Whether such a layer would form, or last at a process's temperature, isn't tested here. Each reactant and product is at its lowest found, in a cell of its own with the whole layer. But MoOF4* was sought by landing the free molecule, so a lower form may lie behind a barrier. A path may pass through such a form, and the values still count from the given one.", "the_layer_alone_in_rev-vdW-DF2": {"copies_by_their_bonds": {"C to 1 Mo; C to 3 Mo; H to 1 Mo (×3)": 4}}, "search": "The learned potential PET-MAD began 18 scans and 40 guesses with the bonds half made, tried tops in 80 further arrangements of the spectators, and refined the lowest. DFT tried 3 of its lowest paths, and a lower one may exist. Moves between sites, of the spectators too, are taken to be faster than the step.", "known_errors": ["Against 15 barriers of small molecules on Ru, Rh, Ir and NiAl, derived from measurements (three are those of functionals that match molecular beams, one of them RPBE), the mean absolute error was 0.41 eV (46% of the mean size) in rev-vdW-DF2, 0.50 (55%) in r²SCAN+rVV10, 0.35 (39%) in optB88-vdW and 0.16 (18%) in RPBE. On average rev-vdW-DF2 put the 7 from the gas 0.56 eV (77%) too low, the 5 splittings on the surface 0.29 eV (31%) too low and the 3 recombinations 0.28 eV (22%) too high. In rev-vdW-DF2, 29 differences between them of over 0.2 eV (0.87 on average) were 58% off, and 86% had the right sign. So rev-vdW-DF2 missed our pass mark (0.2 eV and 25%, with differences under 50% off and 85% right in sign). RPBE met it. Trends between faces are barely tested. No measured case had a halogen, a precursor or a large ligand, or was on Mo or a silicide.", "In all 26 whole reactions that were checked against tabulated enthalpies (of metal halides, carbonyls and RuO₄), all four methods put the way from the gaseous precursor to the film too far uphill, by a mean 1.6 to 1.9 eV a molecule (47% to 57% of the mean size). Their spread doesn't show this error, and how it's shared among the steps is unknown.", "That check is of clean faces. Among spectators only two values were checked, water's binding among O on Ru and CO's barrier to burning among O on Rh (with 0.44 of a layer, against the measured 0.5), and the mean absolute error was 0.18 eV (20% of the mean size) in rev-vdW-DF2, 0.33 (37%) in r²SCAN+rVV10, 0.18 (21%) in optB88-vdW and 0.27 (30%) in RPBE. These are too few for a pass.", "A lower arrangement may exist. A fragment that is no step's reactant has seldom had such a start.", "Of 161 random states and tops on covered faces, a search twice as long from another seed found one lower by over 0.1 eV for 29 (18%), by 1.12 eV at most, and only a higher one for 25. It found one for 1 of the 2 that had none.", "In 14 random cases with no spin in the narrower cells, VASP's r²SCAN+rVV10 gave the saddles' heights over their two ends within 0.008 eV of this program's on average (1.0% of their mean size), and 0.04 eV at worst."], "outcome": "The top is a saddle that was converged on DFT's forces, with a negative curvature along its mode. DFT relaxations from its two sides gave the structures before and after it. Those could stop at 0.05 eV/Å, so either may be a shelf and no true minimum.", "top_above_the_reactants_eV": {"covered": {"rev-vdW-DF2": 0.2, "r²SCAN+rVV10": 0.11, "optB88-vdW": 0.21, "RPBE": 0.14, "range": "0.10 eV, 61% of their mean size (0.10 eV without RPBE)"}, "clean": {"rev-vdW-DF2": 0.13, "r²SCAN+rVV10": 0.12, "optB88-vdW": 0.12, "RPBE": 0.1}}, "top_above_the_free_molecule_eV": {"covered": {"rev-vdW-DF2": -3.35, "r²SCAN+rVV10": -4.14, "optB88-vdW": -3.52, "RPBE": -1.28, "range": "2.86 eV, 93% of their mean size (0.79 eV without RPBE)", "signs": "agree"}, "clean": {"rev-vdW-DF2": -3.48, "r²SCAN+rVV10": -4.07, "optB88-vdW": -3.59, "RPBE": -1.91}}, "rise_of_the_top_from_the_clean_face_eV": {"rev-vdW-DF2": 0.12, "r²SCAN+rVV10": -0.08, "optB88-vdW": 0.07, "RPBE": 0.63, "range": "0.71 eV, 316% of their mean size (0.20 eV without RPBE)", "signs": "differ"}, "entrance": "PET-MAD pressed the molecule through the layer onto the slab and lifted it off in several ways, and DFT relaxed only the highest point of the lowest one or two, with the height of its centre held and springs that keep its bonds from stretching far, which can raise it. A point whose layer then moved by over 0.8 Å is passed over, so the easiest way in may be lower. It lay 5.1 Å from the slab, and at -0.83 eV against the free molecule in rev-vdW-DF2. So no clear barrier over the gas was seen, but the potential may hide one further in.", "rates": {"about": "By transition-state theory, at kT/h over the highest in free energy of the top and the two sides, with no tunnelling, diffusion or count of equivalent paths. Where two fragments meet, a constant is per site, and is to be multiplied by both coverages. The adsorbate's atoms vibrate harmonically on a rigid slab, with imaginary modes and those under 50 cm⁻¹ raised to that, which understates the entropy of what is loosely bound. They leave out the layer's own vibrations and the entropy of its arrangements. The products apart have no energy here, so no rise to them is counted.", "°C": [200, 300, 400], "forward": {"rev-vdW-DF2_zero_point_change_to_the_top_eV": -0.02, "rev-vdW-DF2_prefactor_over_the_top_at_300_°C_per_s": "5.9e+12", "log10_rate_constant_per_s": {"rev-vdW-DF2": [10.8, 11.2, 11.4], "r²SCAN+rVV10": [11.8, 12.0, 12.1], "optB88-vdW": [10.8, 11.2, 11.4], "RPBE": [11.5, 11.8, 11.9], "range": [1.0, 0.8, 0.7], "range_without_RPBE": [1.0, 0.8, 0.7]}}, "from_the_gas": {"about": "Of an ideal gas that is trapped at every collision, and then either leaves or takes this step, on 15 sites a nm². It assumes a free way to where the path begins, which may be a ready hole in the layer, so the real chance may be orders of magnitude lower.", "collisions_per_site_and_s_at_10_Pa": [5900.0, 5400.0, 4900.0], "log10_chance_per_collision_if_the_way_in_is_free": {"rev-vdW-DF2": [0.0, 0.0, 0.0], "r²SCAN+rVV10": [0.0, 0.0, 0.0], "optB88-vdW": [0.0, 0.0, 0.0], "RPBE": [0.0, 0.0, 0.0], "range": [0.0, 0.0, 0.0], "range_without_RPBE": [0.0, 0.0, 0.0]}}}, "in_rev-vdW-DF2": {"apart": {"MoOF4*": "Mo to 4 Mo; F to 1 Mo (×3); O to 3 Mo"}, "along_the_path": {"before": {"eV_against_the_top_on_the_structures_mesh": -0.21, "parting_Mo1–O6_Å": 2.05, "bonded": "Mo to 4 Mo; F to 1 Mo (×3); O to 2 Mo"}, "top": {"eV_against_the_top_on_the_structures_mesh": 0.0, "parting_Mo1–O6_Å": 2.43, "bonded": "Mo to 4 Mo; F to 1 Mo (×3); O to 2 Mo"}, "after": {"eV_against_the_top_on_the_structures_mesh": -0.43, "parting_Mo1–O6_Å": 3.17, "bonded": "Mo to 4 Mo; F to 1 Mo (×3); O to 3 Mo"}}, "at_the_top": {"bonds_to_the_slab_Å": {"Mo1–Mo(s)": [2.44, 2.82, 2.94, 3.06], "F3–Mo(s)": [2.16], "F4–Mo(s)": [2.22], "F5–Mo(s)": [2.18], "O6–Mo(s)": [2.02, 2.04]}, "own_bonds_Å": {"Mo1–F2": 1.95, "Mo1–F3": 2.09, "Mo1–F4": 2.03, "Mo1–F5": 2.04, "Mo1–O6": 2.43}, "bader_charge_e": -2.23, "bader_charges_e": {"Mo1": 1.57, "F2": -0.66, "F3": -0.7, "F4": -0.69, "F5": -0.69, "O6": -1.06}, "work_function_eV": {"the_layer_alone": 3.19, "with_it": 4.19}, "moment_of_the_cell_μB": 0.53, "wavenumbers_cm-1": "143i 83 94 130 140 173 184 206 236 262 288 310 374 402 439 454 510 545", "to_the_nearest_spectators_Å": ["F4–H(l) 2.19", "O6–H(l) 2.25", "F4–H(l) 2.51"], "structure_Å": "Mo1 0.00 0.00 1.96; F2 -0.49 -0.56 3.76; F3 -1.60 1.34 2.13; F4 0.95 1.78 2.17; F5 1.78 -0.98 2.13; O6 -0.71 -2.25 1.36; Mo(s) -1.69 1.62 -0.02; Mo(s) -0.80 -0.92 -0.15; Mo(s) 1.05 1.68 -0.05; Mo(s) 1.98 -0.86 -0.04; Mo(s) 0.21 -3.47 0.01; H(l) 3.11 1.98 1.89; H(l) -0.14 -4.27 2.17; H(l) 2.29 3.64 3.19"}}, "doubts": ["Some of these results are doubtful; see the notes after them."], "notes_on_the_results": {"doubts": ["On PET-MAD 6 of 56 starts of MoOF4* broke up, so it may split where it reaches the slab, as most of those starts put it in a ready hole in the layer. Its state is only the lowest that stayed whole.", "On PET-MAD 55 of 112 starts of MoOF4* on the clean face broke up, so it may split as it lands. Its state is only the lowest that stayed whole."]}, "run_times": ["a search for a fragment's layers with the learned potential PET-MAD (141 atoms): 2,968 s on 16 vCPUs (AMD EPYC).", "anneals by molecular dynamics, and relaxations with a learned potential, and not DFT (92 atoms): 131 s on one shared H100.", "relaxations with a learned potential, and not DFT (92 atoms): 2 s on one shared H100.", "rev-vdW-DF2 relaxation of a slab in our DFT code, 4 runs (92 atoms): 65 to 97 s each on 16 vCPUs (AMD EPYC).", "rev-vdW-DF2 single point on a slab in our DFT code, with a search for lower electronic states, 4 runs (92 to 98 atoms): 44 to 1,581 s each on 16 vCPUs (AMD EPYC, Intel Xeon).", "a search for a fragment's poses with the learned potential PET-MAD (70 atoms): 1,180 s on 16 vCPUs (AMD EPYC).", "a search for a step's saddles with the learned potential PET-MAD, 2 runs (70 to 98 atoms): 781 to 1,157 s each on 16 vCPUs (AMD EPYC).", "a search for a fragment's poses among spectators with the learned potential PET-MAD (98 atoms): 972 s on 16 vCPUs (AMD EPYC).", "rev-vdW-DF2 search for a saddle and its ends in our DFT code, with the learned potential PET-MAD choosing the steps (98 atoms): 1,926 s on 16 vCPUs (AMD EPYC).", "r²SCAN+rVV10 single point on a slab in our DFT code, with a search for lower electronic states, 2 runs (92 to 98 atoms): 399 to 528 s each on 16 vCPUs (AMD EPYC, Intel Xeon).", "optB88-vdW single point on a slab in our DFT code, with a search for lower electronic states, 2 runs (92 to 98 atoms): 193 to 338 s each on 16 vCPUs (Intel Xeon).", "RPBE single point on a slab in our DFT code, with a search for lower electronic states, 2 runs (92 to 98 atoms): 69 to 374 s each on 16 vCPUs (Intel Xeon).", "rev-vdW-DF2 force constants of an adsorbate by finite differences in our DFT code (98 atoms): 2,068 s on 16 vCPUs (Intel Xeon)."]}